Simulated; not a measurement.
{"formula": "Ba2IrInN", "space_group": "P4/mmm", "property": "orbital make-up of the electronic states", "method": {"name": "r²SCAN+rVV10, with Löwdin's projections of the states", "program": "our DFT code", "known_error": "In our tests on 61 crystals, our DFT code and VASP agreed within 0.05 eV on a centre and 1 point on a share nine times in ten, but another choice of orbitals often changes a share by 10 to 60% of itself, and typically moves a centre by 0.1 eV, or by 0.3 for an early metal's d and 0.7 for a metal's p."}, "notes": ["Our DFT code projects the states on free atoms' orbitals, made orthogonal by Löwdin's method, and our own script averages over energy, so counts and shares are approximate.", "A shell's centre is the mean energy of the middle 80% of its filled states, over all its element's atoms, and its marks are the means around their 10% and 90% points. Its count includes its share of the bonds, so a formally empty shell has one too.", "What a shell has below the lowest energy that is counted, as in the 2s bands of N, O and F, is left out, so its count can be short.", "Energies are from the Fermi level, and states are counted down to −12 eV, or −17 for Ba 5p and In 5s. A shell may have gaps between its marks, so its centre is a mean and needn't be a level. Weight in a distant band can pull a mark far out, and the centre too.", "Densities of states are of both spins, and are converged to about 5%, except beside narrow peaks and in dips. Those at the Fermi level are averaged over about 0.1 eV, so beside a steep edge they take in its tail.", "The rest of the states lies in shells that aren't named, such as most elements' outer s, or in no orbital, as between the atoms. Most metals' empty p shells aren't projected on, so their neighbours' counts and shares take in part of that weight.", "The empty d shell of Ba is projected on for the shares, and not for the counts.", "The d shell of Ba is wide enough to take in part of the neighbours' states, so its weight at the Fermi level can be too high.", "These states are calculated without spin–orbit coupling, which would split Ba 5p, In 5p and Ir 5d."], "caution": "The crystal's structure or ground state is in some doubt; see the notes after the results.", "values": {"filled_shells": {"Ba 5p": {"electrons_per_atom": 5.9, "centre_eV": -13.64, "lower_mark_eV": -14.2, "upper_mark_eV": -13.1}, "Ir 5d": {"electrons_per_atom": 7.7, "centre_eV": -2.72, "lower_mark_eV": -5.8, "upper_mark_eV": -1.4}, "In 5s": {"electrons_per_atom": 1.7, "centre_eV": -5.21, "lower_mark_eV": -6.3, "upper_mark_eV": -3.7}, "In 5p": {"electrons_per_atom": 2.4, "centre_eV": -1.08, "lower_mark_eV": -2.9, "upper_mark_eV": -0.2}, "N 2p": {"electrons_per_atom": 4.2, "centre_eV": -4.76, "lower_mark_eV": -7.3, "upper_mark_eV": -2.1}}, "states_at_the_fermi_level_per_eV_per_atom": 0.47, "mean_states_per_eV_per_atom_in_ranges_from_the_fermi_level": {"−1.5 to 0 eV": 0.5, "−0.3 to 0 eV": 0.46, "0 to 0.3 eV": 0.53, "0 to 1.5 eV": 0.57}, "shares_at_the_fermi_level_percent": {"In 5p": 34, "Ba 5d": 27, "Ir 5d": 19, "N 2p": 8, "In 5s": 2, "the rest": 9}, "states_at_the_fermi_level_per_eV_per_atom_of_its_element": {"Ba 5d": 0.32, "Ir 5d": 0.46, "In 5s": 0.052, "In 5p": 0.79, "N 2p": 0.19}}, "structure": {"cell": {"a": 5.949, "c": 3.749}, "sites": [["Ba", "2e", 0, 0.5, 0.5], ["Ir", "1a", 0, 0, 0], ["In", "1c", 0.5, 0.5, 0], ["N", "1b", 0, 0, 0.5]], "relaxed_in": "r²SCAN+rVV10", "starting_structure": "a calculated one from the Alexandria database"}, "ground_state": {"method": "r²SCAN+rVV10", "program": "our DFT code", "energy_above_hull_meV_per_atom": 99, "magnetic_order": "antiferromagnetic", "kind_of_order_is_decided_in_this_method": false}, "notes_on_the_results": {"notes": ["Within 1.5 eV of the Fermi level the density of states, per eV and atom and averaged over about 0.1 eV, is highest (0.78) at +1.25 eV. Within 1.5 eV of the Fermi level it is lowest (0.30) at the lower end of that range.", "The remaining notes are on the crystal's structure and ground state.", "The magnetic order is undecided, since the lowest states are too close to rank with confidence. Only some starts reach its moments, and DFT often gives such a metal moments that the real one lacks, so this one's may not be real."]}, "run_times": {"this_property": ["Our DFT code, r²SCAN+rVV10 single point with density of states, 8 runs (10 atoms, 1,188-point k-mesh for the density of states, spin-polarised): from 55 s (180 k-points) to 3.5 min (630 k-points) on 16 vCPUs (AMD EPYC), summing to 15 min.", "Of these, the runs added for the analysis of the shells (methods run: r²SCAN+rVV10) used 1.9 vCPU-hours.", "Of these, the runs added for the analysis of the Fermi level (methods run: r²SCAN+rVV10) used 2.1 vCPU-hours.", "A calculation may also rest on runs that weren't added for it."]}}